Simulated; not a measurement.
{"formula": "BaSrMgSi2O7", "space_group": "P2_1", "property": "lattice thermal conductivity", "of": {"temperature_K": 300}, "method": {"name": "the phonons' Boltzmann equation with three-phonon, four-phonon and isotope scattering, and wave-like tunnelling between branches, on forces from r²SCAN", "program": "The DFT code, phono3py 4.13 and FourPhonon 1.3, with our own scripts for the force constants", "known_error": "In our test of r²SCAN near 300 K on 44 crystals that are bonded in three dimensions, it lay typically 13% above single crystals' measured values and 50% above polycrystals', and one in ten was off by a factor of 2."}, "notes": ["Ba and Sr are ordered here on sites with like surroundings, over which a real sample may mix them at random. The conductivity is the ordered model's. Scattering by disorder is left out, so the disordered alloy's may be several times lower, above all where it mixes unlike masses.", "The conductivity is a mean over directions, for the perfect lattice as it is at 0 K, whether or not that survives to this temperature.", "The force constants were fitted to the forces in 142 randomly displaced supercells, with Born charges found by perturbation theory with r²SCAN.", "The strongest bonds set the cubic forces' share, which says little of a loosely held atom.", "The carriers' medians are weighted by the heat that each mode carries, and that of the free path needn't be the product of the other two. These medians follow whichever modes still carry the heat, so more scattering can raise them.", "Branches are counted from the lowest at each wavevector.", "The phonons' mesh has 225 wavevectors, and a listed mode's share of the heat is that of all its equivalent wavevectors together. The modes nearest Γ also stand for the longer waves that the mesh misses, so their shares, and those of the lowest frequencies, depend on the mesh.", "Tunnelling between branches is in the conductivity, and is left out of the shares of the heat and of the medians.", "Wavevectors q are in the reciprocal axes of the conventional cell.", "The remaining notes are on the crystal's structure and ground state.", "The gap in r²SCAN is typically 20 to 30% too narrow, by our tests."], "values": {"conductivity_W_per_m_K": 2.7, "conductivity_by_axis_W_per_m_K": {"a": 1.9, "b": 3.1, "c": 3.1}, "isotopically_pure_conductivity_W_per_m_K": 2.7, "conductivity_in_100_nm_grains_W_per_m_K": 2.0, "conductivity_by_axis_within_one_100_nm_grain_W_per_m_K": {"a": 1.4, "b": 2.2, "c": 2.2}, "frequency_below_which_heat_is_carried_in_100_nm_grains_cm-1": {"50%": 60, "90%": 383}, "percent_of_heat_by_the_lowest_three_branches_in_100_nm_grains": 60, "lattice_thermal_diffusivity_mm2_per_s": 1.3, "isochoric_heat_capacity_MJ_per_m3_K": 2.02, "heat_carriers": {"median_free_path_nm": 31, "median_speed_km_per_s": 2.8, "median_lifetime_ps": 11, "percent_of_heat_capacity_that_carries_half_the_heat": 0.44}, "frequency_below_which_heat_is_carried_cm-1": {"50%": 48, "90%": 332}, "percent_of_heat_by_frequency_cm-1": {"0 to 50": 54, "50 to 100": 22, "100 to 150": 4, "150 to 200": 3, "200 to 250": 2, "250 to 300": 4, "300 to 350": 2, "350 to 400": 2, "400 to 450": 0, "450 to 500": 2, "over 500": 4}, "percent_of_heat_by_branch": {"1": 22, "2": 32, "3": 19, "4": 2, "5": 1, "6": 0, "7 to 72": 24}, "modes_that_carry_the_most_heat": [{"branch": 2, "at": "q = (0, 1/5, 0)", "equivalent_wavevectors": 2, "frequency_cm-1": 30, "speed_km_per_s": 3.5, "lifetime_ps": 66, "percent_of_heat": 7.4}, {"branch": 2, "at": "q = (0, 0, 1/5)", "equivalent_wavevectors": 2, "frequency_cm-1": 29, "speed_km_per_s": 3.4, "lifetime_ps": 60, "percent_of_heat": 6.4}, {"branch": 3, "at": "q = (0, 0, 1/5)", "equivalent_wavevectors": 2, "frequency_cm-1": 49, "speed_km_per_s": 5.2, "lifetime_ps": 19, "percent_of_heat": 4.7}, {"branch": 3, "at": "q = (0, 1/5, 0)", "equivalent_wavevectors": 2, "frequency_cm-1": 48, "speed_km_per_s": 5.0, "lifetime_ps": 19, "percent_of_heat": 4.4}, {"branch": 3, "at": "q = (1/9, 0, 0)", "equivalent_wavevectors": 2, "frequency_cm-1": 41, "speed_km_per_s": 5.7, "lifetime_ps": 18, "percent_of_heat": 4.3}, {"branch": 1, "at": "q = (1/9, 1/5, 0)", "equivalent_wavevectors": 4, "frequency_cm-1": 34, "speed_km_per_s": 2.9, "lifetime_ps": 32, "percent_of_heat": 3.8}, {"branch": 1, "at": "q = (0, 1/5, 1/5)", "equivalent_wavevectors": 4, "frequency_cm-1": 36, "speed_km_per_s": 2.8, "lifetime_ps": 24, "percent_of_heat": 2.8}, {"branch": 2, "at": "q = (1/9, 1/5, 0)", "equivalent_wavevectors": 4, "frequency_cm-1": 38, "speed_km_per_s": 3.3, "lifetime_ps": 16, "percent_of_heat": 2.5}], "heat_capacity_weighted_anharmonic_linewidth_percent_of_frequency": 2.5, "cubic_forces_at_classical_thermal_displacements_percent_of_harmonic": 15, "four_phonon_percent_of_heat_carrying_phonons_scattering": 7, "tunnelling_percent_of_conductivity": 16}, "structure": {"cell": {"a": 5.275, "b": 8.122, "c": 8.126, "beta": 90.91}, "sites": [["Ba", "2a", 0.0131, 0, 0.0881], ["Sr", "2a", 0.0042, 0.6662, 0.4162], ["Mg", "2a", 0.4979, 0.8335, 0.747], ["Si", "2a", 0.4446, 0.4708, 0.6016], ["Si", "2a", 0.4562, 0.1952, 0.8767], ["O", "2a", 0.2397, 0.6911, 0.1273], ["O", "2a", 0.2513, 0.9727, 0.4045], ["O", "2a", 0.2953, 0.4111, 0.4347], ["O", "2a", 0.3109, 0.0274, 0.8189], ["O", "2a", 0.3122, 0.642, 0.6613], ["O", "2a", 0.3357, 0.2551, 0.0503], ["O", "2a", 0.3492, 0.3333, 0.7404]], "relaxed_in": "r²SCAN", "starting_structure": "a calculated one from the Materials Project"}, "ground_state": {"method": "r²SCAN", "program": "dft", "energy_above_hull_meV_per_atom": 1, "magnetic_order": "none"}, "notes_on_the_results": {"notes": ["The conductivity would be 7% higher without four-phonon scattering, and unchanged in the relaxation-time approximation.", "Our own correction for the longest sound waves, which phono3py's mesh samples poorly, gives 18% of the conductivity.", "The grains' walls are taken to scatter every phonon. The conductivity in grains includes 0.44 W/(m K) of tunnelling, which was calculated again with the walls' scattering added to the modes' widths. The values by axis within one grain include tunnelling.", "Tunnelling isn't calculated again for the mean values without four-phonon scattering and with one isotope of each element, but is held at 0.44 W/(m K).", "By the fitted force constants, the lowest optical mode at Γ is 70 cm⁻¹, with 60% of its kinetic energy on Ba and 33% on Sr; and the lowest mode of the waves that double the cell, at q = (0, 0, 1/2), is 59 cm⁻¹, moving the atoms mostly along b, with 66% of its kinetic energy on Ba and 16% on O. A mode can be low because its atoms are heavy, so these shares needn't show which atom is held most loosely.", "A separate calculation of its harmonic spectrum, by frozen waves, found no imaginary mode at its own wavevectors."]}, "run_times": {"this_property": ["Drawing of randomly displaced supercells: 3 s on 4 vCPUs (AMD EPYC).", "r²SCAN single point, 146 runs: from 7 s (72 atoms, 4 k-points) to 32 s (120 atoms, 2×2×2 k-mesh) on 16 vCPUs (AMD EPYC), summing to 33 min.", "r²SCAN DFPT permittivity and Born charges with their ground state (24 atoms, 24 k-points, further k-points of its own for the field's response): 26 s on 16 vCPUs (AMD EPYC).", "phono3py and FourPhonon, phonon Boltzmann transport with three-phonon scattering and randomly sampled four-phonon processes, after a fit of force constants to given forces (24 atoms, 225 three-phonon q-points): 19 min on 16 vCPUs (AMD EPYC).", "Together these used 14 vCPU-hours."]}}